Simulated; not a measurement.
{"formula": "CrMnPt6", "space_group": "P4/mmm", "property": "relaxed structure and formation energy", "method": {"name": "r²SCAN", "program": "our DFT code", "known_error": "On magnetic metals in our tests, it missed measured formation enthalpies by 0.08 eV per atom and volumes by 2% on average. Its competing phases and elements may have used any of our builds. Put on one zero, their energies agreed within 0.13 meV per atom in nine of ten, but about one magnetic run in fifty ended in another state."}, "notes": ["A learned potential took the relaxation's first steps, and DFT finished it. No distortion of lower symmetry was looked for, except any that an order of spins or orbitals brings, so the crystal may be unstable against one.", "The values with spin–orbit coupling rest on a further run, with no atom moved and the spins started along c. All the others leave it out. In our tests on six compounds, our DFT code and VASP differed by 0.01 eV per atom on average in the coupling's effect on the formation energy.", "The hull is built from a list of measured and predicted phases of these elements, in the same method. Most of those were relaxed by a learned potential and then loosely by DFT, which in a few left the potential's cell as it was.", "In our tests the cohesive energies of 22 transition metals missed by 0.4 eV per atom on average, and a compound carries its elements' errors in proportion.", "The states at the Fermi level are averaged over about 0.1 eV.", "A label such as Pt1 counts that element's sites, in the structure's order.", "The formation energy is relative to antiferromagnetic bcc Cr, antiferromagnetic δ-Mn (lower in r²SCAN than its usual form) and fcc Pt.", "Our list of phases has no other structure of this formula, so none was compared.", "The relaxed crystal is itself among the listed phases, one from the Materials Project.", "r²SCAN puts the magnetic metals Cr, Fe and Co too low in energy beside many of their compounds, so one that has been made can seem unstable, most of all where that element is among its competing phases. In our tests, the formation energies of CoSb, Co₂P, Zr₂Co, HfCo₂, FeGe, FeSi and Cr₃Si lay about 0.1 to 0.2 eV per atom above measured ones, but those of Pt's alloys with Cr or Fe (CrPt₃, FePt, FePt₃ and Fe₃Pt) lay about as far below.", "r²SCAN can give a metal moments that are too large, or that the real one lacks, and can choose the wrong order."], "caution": "Some of these results are doubtful; see the notes after them.", "values": {"formation_energy_eV_per_atom": -0.42, "energy_above_hull_meV_per_atom": 4, "cohesive_energy_eV_per_atom": 5.52, "band_gap_eV": 0.0, "states_at_fermi_level_per_eV_per_atom": 1.13, "unenhanced_sommerfeld_coefficient_mJ_per_K2_per_mol_of_atoms": 2.66, "density_g_per_cm3": 17.8, "volume_Å3_per_atom": 14.9, "magnetic_order": "antiferromagnetic", "kind_of_order_is_decided_in_this_method": false, "net_moment_μB_per_formula_unit": 0.0, "formation_energy_with_spin_orbit_eV_per_atom": -0.402, "band_gap_with_spin_orbit_eV": 0.0, "states_at_fermi_level_with_spin_orbit_per_eV_per_atom": 1.14, "dimensions_of_bonding": 3, "is_polar": false, "nearest_neighbours_Å": {"Cr–Pt": 2.75, "Pt–Pt": 2.75, "Mn–Pt": 2.76}, "neighbours": {"Cr": "12 Pt (8 at 2.75 and 4 at 2.76 Å) [cuboctahedron]", "Mn": "12 Pt (4 at 2.76 and 8 at 2.77 Å) [cuboctahedron]", "Pt1": "8 Pt at 2.75 Å and 4 Cr at 2.76 Å [cuboctahedron]", "Pt2": "4 Mn at 2.76 Å and 8 Pt at 2.77 Å [cuboctahedron]", "Pt3": "2 Cr at 2.75 Å, 8 Pt (2 at 2.75, 4 at 2.76 and 2 at 2.77 Å) and 2 Mn at 2.77 Å [cuboctahedron]"}, "shortest_distances_of_other_pairs_Å": {"Cr–Cr": 3.9, "Mn–Mn": 3.9, "Cr–Mn": 3.91}, "lowest_mixture_of_other_formulas": [{"formula": "CrPt3", "space_group": "Pm-3m", "share_of_atoms": 0.5, "formation_energy_eV_per_atom": -0.334, "structure_is_from": "the Materials Project"}, {"formula": "MnPt3", "space_group": "Pm-3m", "share_of_atoms": 0.5, "formation_energy_eV_per_atom": -0.515, "structure_is_from": "the Materials Project"}], "energy_above_that_mixture_meV_per_atom": 4}, "structure": {"cell": {"a": 3.903, "c": 7.826}, "sites": [["Cr", "1a", 0, 0, 0], ["Mn", "1b", 0, 0, 0.5], ["Pt", "1c", 0.5, 0.5, 0], ["Pt", "1d", 0.5, 0.5, 0.5], ["Pt", "4i", 0, 0.5, 0.2483]], "relaxed_in": "r²SCAN", "before_relaxation": {"source": "a calculated one from the Materials Project", "space_group": "P4/mmm", "cell": {"a": 3.911, "c": 7.777}, "sites": [["Cr", "1a", 0, 0, 0], ["Mn", "1b", 0, 0, 0.5], ["Pt", "1c", 0.5, 0.5, 0], ["Pt", "1d", 0.5, 0.5, 0.5], ["Pt", "4i", 0, 0.5, 0.2477]]}}, "notes_on_the_results": {"notes": ["The magnetic order is undecided, since the lowest states are too close to rank with confidence.", "In its magnetic order, a distortion shifts atoms by up to 0.02 Å, which is averaged out in the structure that is given."]}, "run_times": {"relaxation_and_ground_state": ["Our DFT code, r²SCAN single point, 18 runs (spin-polarised): from 9 s (8 atoms, 392 k-points, light settings) to 79 s (16 atoms, 200 k-points, light settings) on 4 vCPUs, summing to 11 min.", "Our DFT code, r²SCAN relaxation, 4 runs (spin-polarised): from 18 s (8 atoms, 300 k-points, 5 steps) to 73 s (8 atoms, 810 k-points, 4 steps) on 4 vCPUs, summing to 2.8 min.", "Our DFT code, r²SCAN single point with band energies (16 atoms, 392 k-points, bands at 111 k-points, spin-polarised): 9.4 min on 4 vCPUs (AMD EPYC 7R43).", "Our DFT code, r²SCAN single point with density of states (16 atoms, 98 k-points, 784-point k-mesh for the density of states, spin-polarised): 1.9 min on 4 vCPUs (Intel Xeon 6975P-C).", "Our DFT code, r²SCAN+SOC single point with density of states (16 atoms, 98 k-points, 784-point k-mesh for the density of states): 56 s on 16 vCPUs (AMD EPYC).", "Together these used 1.9 vCPU-hours."]}}